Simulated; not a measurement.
{"formula": "WMn8Ru3", "space_group": "P3m1", "property": "Mössbauer parameters", "of": {"nucleus": "99Ru"}, "method": {"name": "r²SCAN", "program": "dft", "known_error": "In our tests its isomer shifts missed 11 measured ones by 0.06 mm/s on average, of a range of 1.9."}, "notes": ["The parameters are for atoms at rest. Velocities are for the γ ray of 89.4 keV. The coupling is eQVzz, for the excited level's tabulated quadrupole moment Q of +231 mb (Stone, IAEA, INDC(NDS)-0833, 2021). A site's number counts its element's sites in the structure's order.", "The hyperfine field rests on the calculated magnetic order, leaves out its orbital and dipolar parts, which can be as large, and isn't given as a value. In our tests on two oxides, with parallel spins, it was 0.9 and 2.9 times the measured one.", "The isomer shift is against Ru metal, from the density at the nucleus by a straight line that is fitted to the measured shifts of 11 sites. Four of those are complex ions, which we calculated in salts of our own choice. We haven't compared this nucleus's calculated couplings with measured ones.", "Spin–orbit coupling is left out, which can move the gradients at and beside W. In our tests it moved some heavy elements' by next to nothing, and Bi's in Bi₂Se₃ by over half.", "The gradients are those of the magnetic state, whose order, uneven filling of the orbitals or slight distortion can give a site a gradient or an asymmetry that the structure's symmetry forbids.", "Where the asymmetry is near 1, the signs and Vzz's axis say little.", "The remaining notes are on the crystal's structure and ground state.", "A non-collinear magnetic order, of which none was calculated, may be lower.", "r²SCAN can give a metal moments that are too large, or that the real one lacks, and can choose the wrong order."], "caution": "The crystal's structure or ground state is in some doubt; see the notes after the results.", "values": {"sites": {"Ru1": {"isomer_shift_mm_per_s": -0.16, "quadrupole_coupling_mm_per_s": 0.16, "Vzz_1e21_V_per_m2": 2.08, "asymmetry": 0.57, "Vzz_axis": "towards a neighbouring Mn", "contact_hyperfine_field_T": null}, "Ru2": {"isomer_shift_mm_per_s": -0.16, "quadrupole_coupling_mm_per_s": 0.11, "Vzz_1e21_V_per_m2": 1.45, "asymmetry": 0.84, "Vzz_axis": "at 68° to its shortest bond (to Mn)", "contact_hyperfine_field_T": null}, "Ru3": {"isomer_shift_mm_per_s": -0.21, "quadrupole_coupling_mm_per_s": 0.14, "Vzz_1e21_V_per_m2": 1.86, "asymmetry": 0.71, "Vzz_axis": "towards a neighbouring Mn", "contact_hyperfine_field_T": null}}, "mean_isomer_shift_mm_per_s": -0.18}, "structure": {"cell": {"a": 4.783, "c": 7.766}, "sites": [["W", "1a", 0, 0, 0], ["Mn", "1b", "1/3", "2/3", 0.0696], ["Mn", "1b", "1/3", "2/3", 0.5704], ["Mn", "3d", 0.1598, 0.8402, 0.321], ["Mn", "3d", 0.5075, 0.4925, 0.8174], ["Ru", "1a", 0, 0, 0.6454], ["Ru", "1c", "2/3", "1/3", 0.1357], ["Ru", "1c", "2/3", "1/3", 0.4989]], "relaxed_in": "r²SCAN", "starting_structure": "a calculated one from the Alexandria database"}, "ground_state": {"method": "r²SCAN", "program": "dft", "energy_above_hull_meV_per_atom": 227, "magnetic_order": "antiferromagnetic"}, "notes_on_the_results": {"notes": ["At Ru1 the calculation gives a contact hyperfine field of size 2.6 T.", "At Ru2 the calculation gives a contact hyperfine field of size 2.3 T.", "At Ru3 the calculation gives a contact hyperfine field of size 3.5 T.", "By Löwdin's projections, Ru1's d orbitals hold 7.39 electrons, and dxy + dx²−y² − (dxz + dyz)/2 − dz² is +0.04, with z along the axis of Vzz; Ru2's d orbitals hold 7.36 electrons, and dxy + dx²−y² − (dxz + dyz)/2 − dz² is +0.03, with z along the axis of Vzz; Ru3's d orbitals hold 7.40 electrons, and dxy + dx²−y² − (dxz + dyz)/2 − dz² is +0.01, with z along the axis of Vzz. These counts move charge from anions to cations, so they compare only between sites with like neighbours, and to about 0.03 electron. A positive imbalance makes Vzz more positive, but uneven p orbitals, which aren't counted, often outweigh it.", "The remaining notes are on the crystal's structure and ground state.", "In its magnetic order, a distortion strains the crystal by up to 0.8% and shifts atoms by up to 0.08 Å, which is averaged out in the structure that is given."]}, "run_times": {"this_property": ["r²SCAN single point with electric field gradients, 2 runs (24 atoms, spin-polarised): 6.5 min (288 k-points) and 29 min (576 k-points) on 16 vCPUs (AMD EPYC).", "r²SCAN single point (24 atoms, 288 k-points, spin-polarised): 4.1 min on 16 vCPUs (AMD EPYC).", "Together these used 10 vCPU-hours."]}}